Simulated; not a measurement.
{"formula": "Mn2P4O13", "space_group": "C2/c", "property": "electric field gradients and quadrupole couplings", "method": {"name": "r²SCAN+U+rVV10 (U = 1.7 eV on Mn)", "program": "dft", "known_error": "In our tests on 74 crystals, none a known magnet or with a U, 83 quadrupole couplings lay typically 10% from the measured ones, but small ones can be far off, and in four salts with nearly degenerate d orbitals Fe's Mössbauer splittings were mostly 1.6 to 3 times too large."}, "notes": ["The gradients are for atoms at rest. Vzz is the tensor's principal value of largest size. A coupling is the size of eQVzz/h, for the isotope's tabulated quadrupole moment Q (Stone, IAEA, INDC(NDS)-0833, 2021). A site's number counts its element's sites in the structure's order.", "The gradients are those of the magnetic state, whose order, uneven filling of the orbitals or slight distortion can give a site a gradient or an asymmetry that the structure's symmetry forbids. Where it makes a site's atoms differ, the largest is given. An NQR line leaves out the hyperfine field of that order, which would split it.", "The remaining notes are on the crystal's structure and ground state.", "In our tests on oxides, the gap in r²SCAN with a U missed measured ones by 0.5 eV on average, and was about as often too wide as too narrow.", "r²SCAN+U+rVV10 can choose the wrong magnetic order, or give one to a crystal that really has none."], "caution": "Some of these results are doubtful; see the notes after them.", "structure": {"cell": {"a": 12.792, "b": 6.115, "c": 14.922, "beta": 123.52}, "sites": [["Mn", "8f", 0.1654, 0.0569, 0.0928], ["P", "8f", 0.0553, 0.2332, 0.8628], ["P", "8f", 0.1637, 0.4375, 0.6485], ["O", "4e", 0, 0.8866, 0.25], ["O", "8f", 0.0604, 0.0543, 0.9356], ["O", "8f", 0.0519, 0.4013, 0.6647], ["O", "8f", 0.1689, 0.3599, 0.8944], ["O", "8f", 0.2187, 0.0377, 0.2394], ["O", "8f", 0.1705, 0.2506, 0.5853], ["O", "8f", 0.1271, 0.3569, 0.0815]], "relaxed_in": "r²SCAN+U+rVV10 (U = 1.7 eV on Mn)", "starting_structure": "a calculated one from the Materials Project"}, "values": {"sites": {"Mn": {"Vzz_1e21_V_per_m2": -2.14, "asymmetry": 0.81, "Vzz_axis": "towards a neighbouring O", "isotope": "55Mn", "quadrupole_coupling_size_MHz": 17.1, "highest_NQR_line_MHz": 4.66}, "P1": {"Vzz_1e21_V_per_m2": -6.14, "asymmetry": 0.7}, "P2": {"Vzz_1e21_V_per_m2": 5.39, "asymmetry": 0.21}, "O1": {"Vzz_1e21_V_per_m2": 13.2, "asymmetry": 0.56, "isotope": "17O", "quadrupole_coupling_size_MHz": 8.17, "highest_NQR_line_MHz": 2.32}, "O2": {"Vzz_1e21_V_per_m2": 9.4, "asymmetry": 0.49, "isotope": "17O", "quadrupole_coupling_size_MHz": 5.82, "highest_NQR_line_MHz": 1.67}, "O3": {"Vzz_1e21_V_per_m2": 14.1, "asymmetry": 0.31, "isotope": "17O", "quadrupole_coupling_size_MHz": 8.7, "highest_NQR_line_MHz": 2.56}, "O4": {"Vzz_1e21_V_per_m2": 9.87, "asymmetry": 0.07, "isotope": "17O", "quadrupole_coupling_size_MHz": 6.11, "highest_NQR_line_MHz": 1.83}, "O5": {"Vzz_1e21_V_per_m2": 10.8, "asymmetry": 0.39, "isotope": "17O", "quadrupole_coupling_size_MHz": 6.69, "highest_NQR_line_MHz": 1.95}, "O6": {"Vzz_1e21_V_per_m2": 10.2, "asymmetry": 0.38, "isotope": "17O", "quadrupole_coupling_size_MHz": 6.29, "highest_NQR_line_MHz": 1.84}, "O7": {"Vzz_1e21_V_per_m2": 10.6, "asymmetry": 0.29, "isotope": "17O", "quadrupole_coupling_size_MHz": 6.56, "highest_NQR_line_MHz": 1.94}}}, "ground_state": {"method": "r²SCAN+U+rVV10", "program": "dft", "energy_above_hull_meV_per_atom": 9, "magnetic_order": "antiferromagnetic"}, "notes_on_the_results": {"notes": ["By Löwdin's projections, Mn's d orbitals hold 4.93 electrons, and dxy + dx²−y² − (dxz + dyz)/2 − dz² is −0.40, with z along the axis of Vzz. These counts move charge from anions to cations, so they compare only between sites with like neighbours, and to about 0.03 electron. A positive imbalance makes Vzz more positive, but uneven p orbitals, which aren't counted, often outweigh it.", "Where the asymmetry is near 1, Vzz's sign and axis say little.", "The remaining notes are on the crystal's structure and ground state.", "The crystal's relaxation moved far from the starting structure.", "The crystal's strongest bonds, judged by their lengths, formed layers before its relaxation, and now form a three-dimensional network.", "The electrons with a U may settle in several states, and this is the lowest that a search found in this cell."]}, "run_times": {"this_property": ["r²SCAN+U+rVV10 single point with electric field gradients (76 atoms, 50 k-points, spin-polarised): 2.0 min on 16 vCPUs (Intel Xeon).", "r²SCAN+U+rVV10 single point (76 atoms, 50 k-points, spin-polarised): 83 s on 16 vCPUs (AMD EPYC).", "Together these used 54 vCPU-minutes."]}}